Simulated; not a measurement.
{"formula": "ZrW2O8", "space_group": "P2_13", "property": "the elastic constants, and the bulk, shear and Young's moduli", "method": {"name": "small strains, starting from the crystal as relaxed in revTPSS", "program": "VASP 6.6.1", "run_in": "revTPSS", "as_run": ["VASP strained the relaxed crystal, in revTPSS."], "in_general": "The cell is strained slightly along each independent direction, its atoms are relaxed, and the elastic constants are read from the stresses, in the ground state's own method and magnetic order. The moduli are Hill's means for a dense polycrystal at 0 K. They say how a perfect crystal gives at first, and nothing of when it yields or breaks. Our DFT code, VASP or ABINIT gives the forces and stresses, and our own scripts fit the constants to them. Outside our DFT code they also relax the atoms, and they correct VASP's stress for its cutoff."}, "notes": ["VASP strained the relaxed crystal, in revTPSS."], "values": {"bulk_modulus_in_GPa": 94, "shear_modulus_in_GPa": 30, "Young's_modulus_in_GPa": 82}, "structure": {"cell": {"a": 9.262}, "sites": [["Zr", "4a", 0.2516, 0.2516, 0.2516], ["W", "4a", 0.5927, 0.5927, 0.5927], ["W", "4a", 0.8495, 0.8495, 0.8495], ["O", "4a", 0.4853, 0.4853, 0.4853], ["O", "4a", 0.7406, 0.7406, 0.7406], ["O", "12b", 0.0357, 0.8059, 0.8163], ["O", "12b", 0.0444, 0.3036, 0.189]], "relaxed_in": "revTPSS", "starting_structure": "a measured one from the Crystallography Open Database"}, "notes_on_the_results": {"notes": ["Elastic constants in GPa (atoms relaxed under strains of about 1%): C₁₁ = 146, C₁₂ = 68.3, C₄₄ = 25.9.", "A polycrystal, by Hill's mean: bulk modulus 94.1 GPa, shear modulus 30.4 GPa, Young's modulus 82.4 GPa, Poisson's ratio 0.35."]}, "run_times": {"this_calculation": ["The learned potential PET-OMat, finite-difference Hessian to precondition DFT's relaxation, 3 runs (44 atoms): 12 to 32 s each on 4 vCPUs, summing to 74 s.", "VASP, revTPSS relaxation in a fixed cell for the elastic constants, 2 runs (44 atoms, 32 k-points): 55 min (7 steps) and 1.8 h (13 steps) on 32 vCPUs.", "VASP, revTPSS relaxation in a fixed cell for the elastic constants (44 atoms, 32 k-points, 2 steps): 18 min on 16 vCPUs (AMD EPYC).", "Together these used 92 vCPU-hours."]}}